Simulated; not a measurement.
{"formula": "BaPtTaO6", "space_group": "P312", "property": "surface energy and work function", "of": {"face": "(1 0 -1 1)", "terminations": ["2 O, with Pt at 0.50 Å beneath it as cut", "2 O, with Ta at 0.50 Å beneath it as cut"]}, "method": {"name": "r²SCAN on a slab", "program": "dft", "known_error": "In our r²SCAN tests on four faces of Fe and Ni, work functions were 0.25 to 1.0 eV too low, and Fe's mean surface energy matched measurement; other magnets' are untested."}, "notes": ["The slab was started in the crystal's magnetic order, and no other was tried at the face.", "The surface stress is rough: in our test on one face of a metal, it went from 0.8 to 1.9 N/m with the mesh and the thickness.", "The moments are sizes, for each element's outermost atoms, however deep those lie. Each is within a sphere whose radius is about 0.4 of its atom's shortest bond, so a change in that bond at the face changes the value by that alone.", "The cut breaks 5.1 Ba–O (2.69 to 2.72 Å), 2.6 Pt–O (2.01 Å) and 2.6 Ta–O (2.01 Å) bonds per nm², for the two new faces together.", "The slab's two sides differ, so its energy and stress are their means, and any pair of numbers is in the order of the terminations.", "The slab is bare and stoichiometric. A learned potential (PET-OMat) chose its cut and starting positions, from which r²SCAN relaxed it, with its middle held. A reconstruction may have been missed, and no other thickness was tried.", "The values leave out spin–orbit coupling.", "The remaining notes are on the crystal's structure and ground state.", "Without a U, r²SCAN can turn an insulating oxide or halide with moments into a metal.", "The magnetic orders were compared without spin–orbit coupling, which is strong on Pt, and can change which is lowest.", "r²SCAN can give a metal moments that are too large, or that the real one lacks, and can choose the wrong order."], "caution": "The crystal's structure or ground state is in some doubt; see the notes after the results.", "structure": {"cell": {"a": 5.31, "c": 5.761}, "sites": [["Ba", "1a", 0, 0, 0], ["Pt", "1d", "1/3", "2/3", 0.5], ["Ta", "1f", "2/3", "1/3", 0.5], ["O", "6l", 0.3823, -0.0009, 0.6915]], "relaxed_in": "r²SCAN", "starting_structure": "a calculated one from the Alexandria database", "slab": {"atoms": 27, "thickness_A": 10.9, "surface_cell": {"a": 5.29, "b": 7.8, "gamma": 109.7}}}, "values": {"mean_surface_energy_J_per_m2": 0.76, "work_function_eV": [5.77, 6.1], "mean_tensile_surface_stress_averaged_over_directions_N_per_m": 0.1, "outer_atoms_move_out_from_slab_middle_A": [{"O": -0.03}, {"O": {"least": -0.11, "greatest": 0.0}}], "moment_within_spheres_of_topmost_atoms_μB": [{"Pt": 0.32}, {"Pt": 0.3}], "their_moment_within_spheres_in_the_crystal_μB": [{"Pt": 0.32}, {"Pt": 0.32}]}, "ground_state": {"method": "r²SCAN", "program": "dft", "energy_above_hull_meV_per_atom": 113, "magnetic_order": "ferromagnetic", "kind_of_order_is_decided_in_this_method": false}, "notes_on_the_results": {"notes": ["The remaining notes are on the crystal's structure and ground state.", "The magnetic order is undecided, since the lowest states are too close to rank with confidence.", "A distortion to a lower symmetry strains the crystal by up to 1.0% and shifts atoms by up to 0.04 Å, which is averaged out in the structure that is given.", "Spin–orbit coupling takes the ground state's density of states at the Fermi level from 0.15 to 0.25 per eV per atom."]}, "run_times": {"this_property": ["The learned potential PET-OMat, first guess at the structure, which DFT may not use (9 atoms): 14 s on 4 vCPUs (Intel Xeon).", "The learned potential PET-OMat, screening and relaxations of candidate slabs, 3 runs (at most 96 atoms): from 1.8 min (1 face) to 7.7 min (13 faces) on 16 vCPUs (AMD EPYC), summing to 12 min.", "r²SCAN relaxation in a fixed cell, 4 runs (spin-polarised, cell with vacuum): from 86 s (36 atoms, 28 k-points, 7 steps) to 14 min (54 atoms, 20 k-points, 15 steps) on 16 vCPUs, summing to 22 min.", "r²SCAN single point, 7 runs (spin-polarised): from 50 s (9 atoms, 1,386 k-points) to 6.6 min (54 atoms, 42 k-points, cell with vacuum) on 16 vCPUs, summing to 23 min.", "r²SCAN single point with band energies, 2 runs (54 atoms, 42 k-points, bands at 14 k-points, spin-polarised, cell with vacuum): 8.0 to 8.4 min each on 16 vCPUs (Intel Xeon).", "Together these used 20 vCPU-hours.", "These runs were for 4 cuts of its faces together."]}}